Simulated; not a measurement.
{"formula": "Bi12SiO20", "space_group": "I23", "property": "the band gap in LAK, TASK, mTASK or HLE17, semilocal stand-ins for a hybrid", "method": {"name": "a meta-GGA made for gaps, starting from the crystal as relaxed in r²SCAN", "program": "VASP 6.6.1", "settings": {"functional": "mTASK"}, "run_in": "mTASK", "in_general": "Each meta-GGA is self-consistent on the ground state's structure and magnetic order, without spin–orbit coupling. Against measured gaps, our mean signed errors for s–p semiconductors and for insulators over 4.5 eV were: TASK +0.1 and −0.5 eV, mTASK +0.4 and +0.5, LAK −0.2 and −2.4, HLE17 −0.3 and −1.7, and r²SCAN −0.6 and −2.5. All were low for oxides with empty d shells, and TASK averaged −0.7 in oxides and fluorides. VASP gives the levels, and our own scripts find the band edges. Any check in GPAW calls Libxc through a wrapper of our own for LAK and HLE17, and makes some of its PAW files afresh.", "caveats": ["With Tl, Pb or Bi, mTASK's gaps lay 1.0 eV over the measured ones on average in our six tests, partly for want of spin–orbit coupling."]}, "notes": ["With Tl, Pb or Bi, mTASK's gaps lay 1.0 eV over the measured ones on average in our six tests, partly for want of spin–orbit coupling."], "values": {"band_gap_in_mTASK_in_eV": 3.99, "excess_of_the_least_direct_gap_over_the_band_gap_in_mTASK_in_eV": 0.29}, "structure": {"cell": {"a": 10.147}, "sites": [["Bi", "24f", 0.0162, 0.1759, 0.3178], ["Si", "2a", 0, 0, 0], ["O", "8c", 0.1972, 0.1972, 0.1972], ["O", "8c", 0.4061, 0.4061, 0.4061], ["O", "24f", 0.0136, 0.3667, 0.7503]], "relaxed_in": "r²SCAN", "starting_structure": "a measured one from the Crystallography Open Database"}, "notes_on_the_results": {"notes": ["Band gap in mTASK, by VASP, on the structure that r²SCAN gave: 3.99 eV, indirect, from Γ to a point near k = (0.82, 0, 0). The least direct gap is 4.27 eV, at a point near k = (0.53, 0, 0). Here k is in the reciprocal axes of the conventional cell.", "Band gap in r²SCAN itself, by our DFT code in the ground state: 2.91 eV, indirect, from Γ to H."]}, "run_times": {"this_calculation": ["VASP, mTASK ground state and band-edge search (33 atoms, 3×3×3 k-mesh): 26 min on 16 vCPUs (AMD EPYC)."]}}